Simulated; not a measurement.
{"fragment": "MoI4", "formula": "MoI4", "face": "Mo(321)", "about": "Part of a network of reactions for the thermal atomic layer deposition of Mo on itself. The slab was cut from the crystal at rev-vdW-DF2's lattice (a = 3.149 Å), and is 8.2 Å thick, with its lowest 45% of atoms held. It has narrow (110) terraces, between close-packed steps. In rev-vdW-DF2's tests of this slab with Cl, CO and an adatom, a finer k-mesh than the energies' moved an energy of adsorption by up to 0.02 eV (0.9%), a wider cell (where the site was the same) by 0.010 eV (0.5%), and more held layers by 0.007 eV (0.4%), where the percentages are of those energies' mean size.", "method": "Plane-wave PAW DFT. rev-vdW-DF2 made the structures and vibrations, from starts that learned potentials proposed, and r²SCAN+rVV10, optB88-vdW and RPBE are single points on those structures. optB88-vdW is close kin to rev-vdW-DF2, so their agreement shows little, and RPBE has no dispersion, so it binds large fragments too weakly. A star marks what is adsorbed. Each fragment is alone in its cell on a clean face, where a film that grows is crowded and rough. Energies are electronic, with no zero-point energy unless they say so. The slab is Mo66, with its lowest 30 atoms held, in a cell of 1.11 nm² by 25 Å, with a dipole correction. Its k-mesh is 2×2 shifted for structures and 3×3 for energies, which are extrapolated from a Gaussian smearing of 0.2 eV. Each energy had a search for lower electronic states. rev-vdW-DF2's also tested for a magnet, and the other methods have spin only where it found one. Free molecules and solids were relaxed in rev-vdW-DF2 too, in cells and meshes of their own, and each method has one cutoff for them and the slab. Atoms count as bonded within 1.22 times the sum of their covalent radii plus 0.1 Å, and hollows of different stacking aren't told apart. Wavenumbers are with the slab held still, so by the reduced mass the stretch of a bond to one of its atoms is too low, by up to about half where that atom is much the lighter.", "search": "The learned potential PET-MAD relaxed 112 starts, which were made by bringing the free molecule down onto the face, and as that could put its centre on the slab, 72 more that were docked. It then tried 96 changes to the lowest. Another learned potential relaxed 144 more starts. DFT relaxed 5 of the proposed structures. Its state came from none of those searches' starts, but from a second search or a saddle's descent.", "known_errors": ["Against 9 binding energies of H, O and small molecules on Ru, Rh and Ir, derived from measurements, the mean absolute error was 0.33 eV (29% of the mean size) in rev-vdW-DF2, 0.49 (43%) in r²SCAN+rVV10, 0.33 (29%) in optB88-vdW and 0.29 (25%) in RPBE. In rev-vdW-DF2, all of them were too strong. RPBE's error is mostly that of NH₃ and two alkanes, which it binds too weakly or not at all. In rev-vdW-DF2, 7 differences between them of over 0.2 eV (0.61 on average) were 25% off, and 100% had the right sign. So rev-vdW-DF2 missed our pass mark (0.2 eV and 25%, with differences under 50% off and 85% right in sign). Trends between faces are barely tested. No measured case had a halogen, a precursor or a large ligand, or was on Mo or a compound.", "In all 26 whole reactions that were checked against tabulated enthalpies (of metal halides, carbonyls and RuO₄), all four methods put the way from the gaseous precursor to the film too far uphill, by a mean 1.6 to 1.9 eV a molecule (47% to 57% of the mean size). Their spread doesn't show this error, and how it's shared among the steps is unknown.", "A random 75 early fragments were searched again, about three times as hard and from another seed. In rev-vdW-DF2 that found a state over 0.1 eV lower (3% of a mean formation energy) in 6 of them, by at most 0.8 eV. The larger ones among them had had about 50 to 65 starts on PET-MAD, where later ones have 112."], "first_starts_that_became_something_else_on_PET-MAD": {"MoI2* + 2 I*": 55, "MoI3* + I*": 34, "MoI* + 3 I*": 15}, "adsorption_energy_eV": {"reaction": "MoI4(g) → MoI4*", "unpaired_electrons_in_the_gas": 2, "rev-vdW-DF2": -7.01, "r²SCAN+rVV10": -7.28, "optB88-vdW": -6.78, "RPBE": -4.61, "range": "2.67 eV, 42% of their mean size (0.50 eV without RPBE)", "signs": "agree"}, "formation_energy_eV": {"reaction": "Mo(solid) + 4 HI(g) → MoI4* + 2 H2(g)", "rev-vdW-DF2": -7.95, "r²SCAN+rVV10": -8.63, "optB88-vdW": -8.05, "RPBE": -5.75, "range": "2.88 eV, 38% of their mean size (0.68 eV without RPBE)", "signs": "agree"}, "desorption": {"about": "Whole, by detailed balance with an ideal gas, assuming that every collision sticks with no barrier, on 15 sites a nm². It may react sooner. The adsorbate's atoms vibrate harmonically on a rigid slab, with imaginary modes and those under 50 cm⁻¹ raised to that, which understates the entropy of what is loosely bound.", "°C": [200, 300, 400], "rev-vdW-DF2_zero_point_change_on_adsorbing_eV": 0.01, "free_energy_of_adsorption_at_10_Pa_eV": {"rev-vdW-DF2": [-5.52, -5.22, -4.93], "r²SCAN+rVV10": [-5.79, -5.5, -5.2], "optB88-vdW": [-5.29, -5.0, -4.7], "RPBE": [-3.13, -2.83, -2.54]}, "log10_rate_constant_per_s": {"rev-vdW-DF2": [-55.3, -42.4, -33.5], "r²SCAN+rVV10": [-58.2, -44.8, -35.5], "optB88-vdW": [-52.9, -40.5, -31.8], "RPBE": [-29.8, -21.4, -15.5], "range": [28.4, 23.4, 20.0], "range_without_RPBE": [5.3, 4.3, 3.7]}}, "in_rev-vdW-DF2": {"bonded": "Mo to 4 Mo; I to 2 Mo (×3); I to 3 Mo", "bonds_to_the_slab_Å": {"Mo1–Mo(s)": [2.54, 2.63, 2.76, 3.25], "I2–Mo(s)": [2.76, 3.04], "I3–Mo(s)": [2.92, 2.93], "I4–Mo(s)": [2.79, 3.04], "I5–Mo(s)": [2.92, 2.93, 3.18]}, "own_bonds_Å": {"Mo1–I2": 2.86, "Mo1–I3": 2.86, "Mo1–I4": 2.96, "Mo1–I5": 2.87}, "bader_charge_e": -1.21, "bader_charges_e": {"Mo1": 0.38, "I2": -0.4, "I3": -0.39, "I4": -0.41, "I5": -0.4}, "work_function_eV": {"clean": 4.45, "with_it": 4.17}, "d_band_centre_of_the_bonded_atoms_when_clean_eV": -0.18, "largest_move_of_a_slab_atom_Å": 0.17, "wavenumbers_cm-1": "22 35 41 47 63 72 80 85 95 101 108 119 159 165 174", "poses_and_their_eV_above_it_on_the_structures_mesh": [["Mo to 4 Mo; I to 2 Mo (×3); I to 3 Mo", 0.0], ["Mo to 4 Mo; I to 2 Mo (×2); I to 1 Mo; I to 3 Mo", 0.1]], "structure_Å": "Mo1 0.00 0.00 1.55; I2 0.92 2.50 2.58; I3 -2.77 0.71 1.69; I4 2.70 -0.72 2.53; I5 -0.33 -2.85 1.57; Mo(s) -1.09 0.45 -0.70; Mo(s) 0.92 -1.39 -0.64; Mo(s) -0.09 2.87 0.04; Mo(s) 1.98 1.02 0.15; Mo(s) -3.05 2.37 -0.70; Mo(s) 3.94 -0.93 0.04; Mo(s) -0.03 -3.79 -1.46; Mo(s) -2.07 -4.60 0.03"}, "doubts": ["Some of these results are doubtful; see the notes after them."], "notes_on_the_results": {"doubts": ["In DFT 3 of its 5 starts didn't stay whole, and the lowest of those became MoI3* + I*, so this minimum may be a high and short-lived one, whose energy is no guide to how strongly the face binds it."]}, "run_times": ["a search for a fragment's poses with the learned potential PET-MAD (71 atoms): 896 s on 16 vCPUs (AMD EPYC).", "relaxations with a learned potential, and not DFT (71 atoms): 40 s on one shared H100.", "rev-vdW-DF2 relaxation of a slab, 6 runs (66 to 71 atoms): 29 to 463 s each on 16 vCPUs (AMD EPYC, Intel Xeon).", "rev-vdW-DF2 single point on a slab, with a search for lower electronic states, 4 runs (66 to 71 atoms): 16 to 362 s each on 16 vCPUs (AMD EPYC).", "r²SCAN+rVV10 single point on a slab, with a search for lower electronic states, 2 runs (66 to 71 atoms): 117 to 196 s each on 16 vCPUs (AMD EPYC).", "optB88-vdW single point on a slab, with a search for lower electronic states, 2 runs (66 to 71 atoms): 36 to 86 s each on 16 vCPUs (AMD EPYC).", "RPBE single point on a slab, with a search for lower electronic states, 2 runs (66 to 71 atoms): 34 to 64 s each on 16 vCPUs (AMD EPYC, Intel Xeon).", "rev-vdW-DF2 force constants of an adsorbate by finite differences in the DFT code (71 atoms): 441 s on 16 vCPUs (AMD EPYC)."]}